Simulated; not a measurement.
{"formula": "NaCa2YBr8", "space_group": "P2/m", "property": "effective masses", "method": {"name": "r²SCAN+rVV10 without spin–orbit coupling or phonons, as the bare bands' conductivity masses, averaged over each edge's carriers at 300 K", "program": "The DFT code and BoltzTraP2 26.3.1"}, "notes": ["A carrier's mass is the harmonic mean over directions.", "The distance to the next band is the least at one k-point, among the states within 0.1 eV of the edge.", "Coordinates of k are in the reciprocal axes of the conventional cell.", "The remaining notes are on the crystal's structure and ground state.", "The gap of a halide in r²SCAN+rVV10 is typically 25 to 35% too narrow, by our tests."], "caution": "Some of these results are doubtful; see the notes after them.", "values": {"electron_mass_mₑ": 3.2, "electron_masses_by_direction_mₑ": {"at 20° from [10−1]": 2.0, "along b": 3.3, "at 23° from [101]": 7.3}, "electron_density_of_states_mass_mₑ": 4.4, "effective_density_of_conduction_states_at_300_K_per_cm3": 2.3e+20, "conduction_bottom_at": "Γ", "distance_to_the_next_conduction_band_eV": 0.0, "hole_mass_mₑ": 5.6, "hole_masses_by_direction_mₑ": {"along [10−1]": 2.8, "at 2° from [101]": 8.2, "along b": 17}, "hole_density_of_states_mass_mₑ": 6.8, "effective_density_of_valence_states_at_300_K_per_cm3": 4.5e+20, "valence_top_at": "zone-boundary point k = (0.5, 0, 0)", "distance_to_the_next_valence_band_eV": 0.03}, "structure": {"cell": {"a": 6.465, "b": 8.557, "c": 6.874, "beta": 90.21}, "sites": [["Na", "1a", 0, 0, 0], ["Ca", "2l", 0.5, 0.2421, 0.5], ["Y", "1b", 0, 0.5, 0], ["Br", "2m", 0.2566, 0, 0.3411], ["Br", "2n", 0.2509, 0.5, 0.3396], ["Br", "4o", 0.2427, 0.2637, 0.844]], "relaxed_in": "r²SCAN+rVV10", "starting_structure": "a calculated one from the Alexandria database"}, "ground_state": {"method": "r²SCAN+rVV10", "program": "dft", "energy_above_hull_meV_per_atom": 18, "magnetic_order": "none"}, "notes_on_the_results": {"notes": ["With spin–orbit coupling the valence top is at Γ, so the holes' masses may differ from these."], "on_the_method": {"known_error": "We have no test on bands as narrow as its electrons' and holes', whose masses depend strongly on the functional, and whose real carriers often hop as small polarons."}}, "run_times": {"this_property": ["r²SCAN+rVV10 single point with band energies, 5 runs (12 atoms, 36 k-points): from 11 s (bands at 52 k-points) to 28 s (bands at 320 k-points) on 16 vCPUs (Intel Xeon), summing to 82 s.", "BoltzTraP2, band interpolation and Boltzmann transport (12 atoms, 8 bands, 570 irreducible k-points): 4 s on 4 vCPUs (AMD EPYC).", "Together these used 22 vCPU-minutes."]}}